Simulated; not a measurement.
{"step": "BH3* → BH2* + H*", "covered_by": "F*, 12 in the cell, or 10.8 a nm²", "face": "Mo(321)", "about": "Part of a network of reactions for the thermal atomic layer deposition of Mo on itself. The slab was cut from the crystal at rev-vdW-DF2's lattice (a = 3.149 Å), and is 8.2 Å thick, with its lowest 45% of atoms held. It has narrow (110) terraces, between close-packed steps. In rev-vdW-DF2's tests of this slab with Cl, CO and an adatom, a finer k-mesh than the energies' moved an energy of adsorption by up to 0.02 eV (0.9%), a wider cell (where the site was the same) by 0.010 eV (0.5%), and more held layers by 0.007 eV (0.4%), where the percentages are of those energies' mean size.", "method": "Plane-wave PAW DFT in our DFT code. rev-vdW-DF2 made the structures and vibrations, from starts that learned potentials proposed, and r²SCAN+rVV10, optB88-vdW and RPBE are single points on those structures. optB88-vdW is close kin to rev-vdW-DF2, so their agreement shows little. RPBE has no dispersion, so it binds large fragments too weakly, to the slab and to each other. A star marks what is adsorbed. Energies are electronic, with no zero-point energy unless they say so. PET-MAD ran with D3 dispersion. The slab is Mo66, with its lowest 30 atoms held, in a cell of 1.11 nm² by 22.5 Å, with a dipole correction. Its k-mesh is 2×2 shifted for structures and 3×3 for energies, which are extrapolated from a Gaussian smearing of 0.2 eV. Each energy had a search for lower electronic states. rev-vdW-DF2's also tested for a magnet, and the other methods have spin only where it found one. In a bond or a structure the slab's atoms are marked (s) and the layer's (l), and z is from the slab's highest atom under the layer alone. Atoms count as bonded within 1.22 times the sum of their covalent radii plus 0.1 Å, and hollows of different stacking aren't told apart. Wavenumbers are with the slab held still, so by the reduced mass the stretch of a bond to one of its atoms is too low, by up to about half where that atom is much the lighter. The layer is held still too, so the stretch of a heavy atom's bond to one of its light atoms can be several times too low. The layer's copies are spectators, and whatever the equation names is added to them. Every structure has that same count, which stay whole on the slab but are arranged anew, and its energy is taken against the layer alone, as its own search arranged it, which needn't be the lowest way. What is added can squeeze the spectators into the rest of a small cell, which can cost more than on a wide face at this coverage. Only a metal atom that is added, bare or in a complex, may bond to spectators, and not if one of its ligands is their like. Any other bond to one counts as another species, and so as another step. Whether such a layer would form, or last at a process's temperature, isn't tested here. Each reactant and product is at its lowest found, in a cell of its own with the whole layer.", "the_layer_alone_in_rev-vdW-DF2": {"copies_by_their_bonds": {"F to 2 Mo": 6, "F to 3 Mo": 6}}, "search": "The learned potential PET-MAD began 18 scans and 40 guesses with the bonds half made, tried tops in 64 further arrangements of the spectators, and refined the lowest. DFT tried 3 of its lowest paths, and a lower one may exist. Moves between sites, of the spectators too, are taken to be faster than the step.", "known_errors": ["Against 15 barriers of small molecules on Ru, Rh, Ir and NiAl, derived from measurements (three are those of functionals that match molecular beams, one of them RPBE), the mean absolute error was 0.41 eV (46% of the mean size) in rev-vdW-DF2, 0.50 (55%) in r²SCAN+rVV10, 0.35 (39%) in optB88-vdW and 0.16 (18%) in RPBE. On average rev-vdW-DF2 put the 7 from the gas 0.56 eV (77%) too low, the 5 splittings on the surface 0.29 eV (31%) too low and the 3 recombinations 0.28 eV (22%) too high. In rev-vdW-DF2, 29 differences between them of over 0.2 eV (0.87 on average) were 58% off, and 86% had the right sign. So rev-vdW-DF2 missed our pass mark (0.2 eV and 25%, with differences under 50% off and 85% right in sign). RPBE met it. Trends between faces are barely tested. No measured case had a halogen, a precursor or a large ligand, or was on Mo or a silicide.", "That check is of clean faces. Among spectators only two values were checked, water's binding among O on Ru and CO's barrier to burning among O on Rh (with 0.44 of a layer, against the measured 0.5), and the mean absolute error was 0.18 eV (20% of the mean size) in rev-vdW-DF2, 0.33 (37%) in r²SCAN+rVV10, 0.18 (21%) in optB88-vdW and 0.27 (30%) in RPBE. These are too few for a pass.", "A lower arrangement may exist. A fragment that is no step's reactant has seldom had such a start.", "Of 161 random states and tops on covered faces, a search twice as long from another seed found one lower by over 0.1 eV for 29 (18%), by 1.12 eV at most, and only a higher one for 25. It found one for 1 of the 2 that had none.", "In 14 random cases with no spin in the narrower cells, VASP's r²SCAN+rVV10 gave the saddles' heights over their two ends within 0.008 eV of this program's on average (1.0% of their mean size), and 0.04 eV at worst."], "outcome": "The top is a saddle that was converged on DFT's forces, with a negative curvature along its mode. DFT relaxations from its two sides gave the structures before and after it. Those could stop at 0.05 eV/Å, so either may be a shelf and no true minimum.", "top_above_the_reactants_eV": {"covered": {"rev-vdW-DF2": 0.25, "r²SCAN+rVV10": 0.14, "optB88-vdW": 0.32, "RPBE": 0.25, "range": "0.18 eV, 75% of their mean size (0.18 eV without RPBE)"}, "clean": {"rev-vdW-DF2": 0.03, "r²SCAN+rVV10": 0.03, "optB88-vdW": 0.05, "RPBE": 0.04}}, "top_above_the_free_molecule_eV": {"covered": {"rev-vdW-DF2": -1.43, "r²SCAN+rVV10": -1.61, "optB88-vdW": -1.16, "RPBE": -0.74, "range": "0.87 eV, 70% of their mean size (0.45 eV without RPBE)", "signs": "agree"}, "clean": {"rev-vdW-DF2": -2.85, "r²SCAN+rVV10": -3.09, "optB88-vdW": -2.59, "RPBE": -2.25}}, "top_above_the_products_eV": {"covered": {"rev-vdW-DF2": 0.27, "r²SCAN+rVV10": 0.21, "optB88-vdW": 0.23, "RPBE": 0.32, "range": "0.11 eV, 43% of their mean size (0.06 eV without RPBE)"}, "clean": {"rev-vdW-DF2": 0.67, "r²SCAN+rVV10": 0.77, "optB88-vdW": 0.7, "RPBE": 0.74}}, "reaction_energy_eV": {"covered": {"rev-vdW-DF2": -0.03, "r²SCAN+rVV10": -0.06, "optB88-vdW": 0.09, "RPBE": -0.08, "range": "0.17 eV, of values near zero (0.15 eV without RPBE)", "signs": "differ"}, "clean": {"rev-vdW-DF2": -0.64, "r²SCAN+rVV10": -0.73, "optB88-vdW": -0.65, "RPBE": -0.7}}, "rise_of_the_top_from_the_clean_face_eV": {"rev-vdW-DF2": 1.42, "r²SCAN+rVV10": 1.48, "optB88-vdW": 1.44, "RPBE": 1.5, "range": "0.08 eV, 5% of their mean size (0.06 eV without RPBE)", "signs": "agree"}, "rates": {"about": "By transition-state theory, at kT/h over the highest in free energy of the top and the two sides, with no tunnelling, diffusion or count of equivalent paths. Where two fragments meet, a constant is per site, and is to be multiplied by both coverages. The adsorbate's atoms vibrate harmonically on a rigid slab, with imaginary modes and those under 50 cm⁻¹ raised to that, which understates the entropy of what is loosely bound. They leave out the layer's own vibrations and the entropy of its arrangements.", "°C": [200, 300, 400], "forward": {"rev-vdW-DF2_zero_point_change_to_the_top_eV": -0.08, "rev-vdW-DF2_prefactor_over_the_top_at_300_°C_per_s": "7.8e+12", "log10_rate_constant_per_s": {"rev-vdW-DF2": [11.0, 11.4, 11.7], "r²SCAN+rVV10": [12.1, 12.3, 12.4], "optB88-vdW": [10.2, 10.7, 11.1], "RPBE": [11.1, 11.4, 11.7], "range": [1.9, 1.6, 1.3], "range_without_RPBE": [1.9, 1.6, 1.3]}}, "backward": {"rev-vdW-DF2_zero_point_change_to_the_top_eV": -0.02, "rev-vdW-DF2_prefactor_over_the_top_at_300_°C_per_s": "1.1e+13", "log10_rate_constant_per_s": {"rev-vdW-DF2": [10.3, 10.8, 11.2], "r²SCAN+rVV10": [11.0, 11.4, 11.7], "optB88-vdW": [10.7, 11.2, 11.5], "RPBE": [9.8, 10.4, 10.8], "range": [1.2, 1.0, 0.9], "range_without_RPBE": [0.7, 0.6, 0.5]}}, "from_the_gas": {"about": "Of an ideal gas that is trapped at every collision, and then either leaves or takes this step, on 15 sites a nm². It assumes a free way to where the path begins, which may be a ready hole in the layer, so the real chance may be orders of magnitude lower.", "collisions_per_site_and_s_at_10_Pa": [22000.0, 20000.0, 18000.0], "log10_chance_per_collision_if_the_way_in_is_free": {"rev-vdW-DF2": [0.0, 0.0, 0.0], "r²SCAN+rVV10": [0.0, 0.0, 0.0], "optB88-vdW": [0.0, 0.0, 0.0], "RPBE": [0.0, 0.0, 0.0], "range": [0.0, 0.0, 0.0], "range_without_RPBE": [0.0, 0.0, 0.0]}}}, "in_rev-vdW-DF2": {"apart": {"BH3*": "B to 3 Mo; H to 1 Mo (×2)", "BH2*": "B to 4 Mo; H to 1 Mo", "H*": "H to 3 Mo"}, "along_the_path": {"before": {"eV_against_the_top_on_the_structures_mesh": -0.01, "parting_B1–H4_Å": 1.45, "bonded": "B to 3 Mo; H to 1 Mo; H to 2 Mo"}, "top": {"eV_against_the_top_on_the_structures_mesh": 0.0, "parting_B1–H4_Å": 1.63, "bonded": "B to 4 Mo; H to 1 Mo; H to 2 Mo"}, "after": {"eV_against_the_top_on_the_structures_mesh": -0.23, "parting_B1–H4_Å": 2.62, "bonded": "B to 4 Mo; H to 1 Mo; H to 3 Mo"}}, "at_the_top": {"bonds_to_the_slab_Å": {"B1–Mo(s)": [2.26, 2.28, 2.59, 2.75], "H2–Mo(s)": [1.88], "H4–Mo(s)": [1.85, 2.07]}, "own_bonds_Å": {"B1–H2": 1.32, "B1–H3": 1.2}, "bader_charge_e": -0.76, "bader_charges_e": {"B1": 0.55, "H2": -0.48, "H3": -0.49, "H4": -0.33}, "work_function_eV": {"the_layer_alone": 5.56, "with_it": 5.86}, "wavenumbers_cm-1": "379i 252 401 483 621 690 839 955 1327 1426 1681 2539", "to_the_nearest_spectators_Å": ["H2–F(l) 2.46", "B1–F(l) 2.90", "B1–F(l) 2.95"], "structure_Å": "B1 0.00 0.00 0.26; H2 -1.18 0.59 0.22; H3 0.12 -0.35 1.40; H4 0.71 1.45 0.52; Mo(s) -1.25 0.18 -1.61; Mo(s) 0.74 -1.62 -1.63; Mo(s) 1.81 0.84 -0.84; Mo(s) -1.27 -2.44 0.05; Mo(s) -0.16 2.74 -0.84; F(l) -2.06 2.89 0.34; F(l) -2.20 -1.36 1.58; F(l) 2.89 -0.13 0.83"}}, "doubts": ["The barrier to getting through the layer from the gas has no estimate here, and may be what limits this step."], "run_times": ["a search for a fragment's layers with the learned potential PET-MAD (92 atoms): 2,393 s on 16 vCPUs (AMD EPYC).", "anneals by molecular dynamics, and relaxations with a learned potential, and not DFT (78 atoms): 131 s on one shared H100.", "relaxations with a learned potential, and not DFT (78 atoms): 2 s on one shared H100.", "rev-vdW-DF2 relaxation of a slab in our DFT code, 4 runs (78 atoms): 88 to 220 s each on 16 vCPUs (AMD EPYC).", "rev-vdW-DF2 single point on a slab in our DFT code, with a search for lower electronic states, 4 runs (78 to 82 atoms): 32 to 538 s each on 16 vCPUs (AMD EPYC, Intel Xeon).", "a search for a fragment's poses with the learned potential PET-MAD (70 atoms): 90 s on 16 vCPUs (Intel Xeon).", "a search for a step's saddles with the learned potential PET-MAD, 2 runs (70 to 82 atoms): 574 to 673 s each on 16 vCPUs (AMD EPYC, Intel Xeon).", "a search for a fragment's poses among spectators with the learned potential PET-MAD (82 atoms): 253 s on 16 vCPUs (AMD EPYC).", "rev-vdW-DF2 search for a saddle and its ends in our DFT code, with the learned potential PET-MAD choosing the steps (82 atoms): 583 s on 16 vCPUs (AMD EPYC).", "r²SCAN+rVV10 single point on a slab in our DFT code, with a search for lower electronic states, 2 runs (78 to 82 atoms): 237 to 258 s each on 16 vCPUs (AMD EPYC, Intel Xeon).", "optB88-vdW single point on a slab in our DFT code, with a search for lower electronic states, 2 runs (78 to 82 atoms): 57 to 63 s each on 16 vCPUs (AMD EPYC).", "RPBE single point on a slab in our DFT code, with a search for lower electronic states, 2 runs (78 to 82 atoms): 82 to 112 s each on 16 vCPUs (AMD EPYC, Intel Xeon).", "rev-vdW-DF2 force constants of an adsorbate by finite differences in our DFT code (82 atoms): 753 s on 16 vCPUs (Intel Xeon)."]}